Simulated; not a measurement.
{"formula": "CuZn", "space_group": "Pm-3m", "property": "relaxed structure and ground state", "method": {"name": "rev-vdW-DF2", "program": "VASP 6.6.1", "in_general": "The crystal is relaxed with density functional theory in VASP, a plane-wave PAW code, using rev-vdW-DF2, a nonlocal van der Waals functional, with spin. DFT starts from a learned potential's guess (PET-MAD or PET-OMat) where that lies near the starting structure, and from the starting structure too where the guess goes far. A few collinear magnetic orders are tried wherever a moment survives, and the relaxation keeps the starting symmetry unless such an order lowers it. All this is at 0 K, for perfectly ordered crystals, without zero-point energy, spin–orbit coupling or a Hubbard U. VASP gives the energies, forces and stresses, and our own optimiser moves the atoms and the cell, with the stress corrected for the finite cutoff."}, "values": {"volume_Å3_per_atom": 12.75, "density_g_per_cm3": 8.39, "formation_energy_eV_per_atom": -0.09, "band_gap_eV": 0.0, "magnetic_order": "none"}, "structure": {"cell": {"a": 2.944}, "sites": [["Cu", "1a", 0, 0, 0], ["Zn", "1b", 0.5, 0.5, 0.5]], "relaxed_in": "rev-vdW-DF2", "starting_structure": "a measured one from the Crystallography Open Database", "before_relaxation": {"space_group": "Pm-3m", "cell": {"a": 2.945}, "sites": [["Cu", "1a", 0, 0, 0], ["Zn", "1b", 0.5, 0.5, 0.5]]}}, "measured": ["Measured at an unlisted temperature: a = 2.945 Å (Wyckoff, Crystal Structures, volume 1, 1963; COD 9008814). The relaxed volume is 0.1% smaller."], "notes_on_the_results": {"notes": ["Relaxed CuZn: space group Pm-3m, 2 atoms in the primitive cell, 12.75 Å³ per atom, 8.39 g/cm³", "Neighbours: Cu has 8 Zn at 2.55 Å and 6 Cu at 2.94 Å. Zn has 8 Cu at 2.55 Å and 6 Zn at 2.94 Å.", "Formation energy: −0.090 eV per atom, from fcc Cu (space group Fm-3m) and hcp Zn (space group P6_3/mmc).", "Magnetism: no moments. No lower state came from starting with parallel spins.", "Band gap (rev-vdW-DF2): none, so it is a metal. The density of states at the Fermi level, averaged over about 0.1 eV, is 0.24 per eV per atom."]}, "run_times": {"this_calculation": ["VASP, rev-vdW-DF2 single point, 3 runs (2 atoms, light settings): from 7 s (256 k-points, spin-polarised) to 10 s (1,458 k-points, spin-polarised) on 16 vCPUs (AMD EPYC), summing to 25 s.", "The learned potential PET-OMat, finite-difference Hessian to precondition DFT's relaxation, 2 runs (2 atoms): 7 to 8 s each on 4 vCPUs (Intel Xeon).", "VASP, rev-vdW-DF2 relaxation, 2 runs (2 atoms, 3 steps): 28 s (2,048 k-points) and 47 s (4,394 k-points) on 16 vCPUs.", "VASP, rev-vdW-DF2 single point with band energies (2 atoms, 13×13×13 k-mesh, bands at 176 k-points): 20 s on 16 vCPUs (AMD EPYC).", "Together these used 33 vCPU-minutes."]}}